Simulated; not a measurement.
{"formula": "Tl2HgCl2F2", "space_group": "I4/mmm", "property": "refractive index and optical absorption", "method": {"name": "r²SCAN+rVV10 by independent particles, moved to HSE06's gap, without excitons, local fields, phonons or spin–orbit coupling", "program": "dft", "known_error": "In our tests on 54 crystals with direct gaps over 1.2 eV, it missed the refractive index measured below the gap by 3% on average, while Abbe numbers were about a quarter too high, and absorption near the edge was often only half the measured."}, "notes": ["The onsets share the error of HSE06's gap. In our tests on 150 semiconductors to which it gave 1 to 4 eV, HSE06 missed the measured gap by 0.3 eV on average, and was up to about 1 eV too narrow in ionic ones.", "In our tests on five halides of Tl or Pb, HSE06's gap with the coupling was 0.4 to 1.0 eV narrower than the measured one.", "Coordinates of k are in the reciprocal axes of the conventional cell.", "The remaining notes are on the crystal's structure and ground state.", "Without spin–orbit coupling, the gap in r²SCAN+rVV10 of a halide of Tl or Pb is typically about 10% too narrow."], "caution": "Some of these results are doubtful; see the notes after them.", "structure": {"cell": {"a": 4.662, "c": 15.114}, "sites": [["Tl", "4e", 0, 0, 0.3773], ["Hg", "2a", 0, 0, 0], ["Cl", "4e", 0, 0, 0.1677], ["F", "4c", 0, 0.5, 0]], "relaxed_in": "r²SCAN+rVV10", "starting_structure": "a calculated one from the Alexandria database"}, "values": {"refractive_index_at_long_wavelengths": 2.01, "electronic_permittivity": 4.02, "refractive_index_at_589_nm": 2.07, "refractive_index_at_589_nm_by_polarisation": {"across c": 2.01, "along c": 2.19}, "birefringence_at_long_wavelengths": 0.145, "birefringence_at_589_nm": 0.173, "abbe_number": 21, "onset_of_direct_absorption_at_1_per_μm_eV": 3.91, "onset_above_band_gap_eV": 0.93, "onset_of_direct_absorption_at_10_per_μm_eV": 3.94, "direct_absorption_at_589_nm_per_μm": 0, "efficiency_of_an_ideal_solar_cell_0.5_μm_thick_by_direct_absorption_percent": 0.1}, "ground_state": {"method": "r²SCAN+rVV10", "program": "dft", "energy_above_hull_meV_per_atom": 11, "magnetic_order": "none"}, "notes_on_the_results": {"notes": ["Every transition is moved up by 0.77 eV, which makes the least direct gap 3.91 eV, as in HSE06. The band gap in HSE06 is 2.98 eV, and without phonons nothing is absorbed between the two.", "The transition across r²SCAN+rVV10's least direct gap, at a point near k = (0.15, 0.08, 1), is allowed: its Kane energy 2|p|²/m is 1.66 eV, as a mean over polarisations (0.00 across c and 5.0 along c).", "The polarisations' onsets lie close together: their spread, from where one reaches 1 per μm to where all do, is 0.05 eV.", "Up to 11 eV, the mean ε₂, smoothed by 0.1 eV, has 5 peaks, of which the lowest in energy and the most prominent are 1.1 at 4.1 eV, 2.6 at 4.9 eV, 6.0 at 6.2 eV and 6.3 at 7.2 eV.", "Sunlight (AM1.5G) offers 2.0 mA/cm² above the band gap of 2.98 eV, of which a film 500 nm thick on a mirror, with no reflection at its front, absorbs 0.0 by direct transitions. With only the radiative loss of a perfect absorber with that gap, a film's efficiency would be 0.1%. With so indirect a gap a real film also absorbs with a phonon's help, as silicon does, and could be far more efficient.", "Spin–orbit coupling, which is left out, narrows the least direct gap by 0.07 eV, and may move the onsets by as much."]}, "run_times": {"this_property": ["HSE06 single point with band energies (7 atoms, 75 k-points, bands at 5 k-points): 15 s on 16 vCPUs (Intel Xeon).", "r²SCAN+rVV10 single point with independent-particle optics (7 atoms, 100 k-points, 50-point k-mesh for the optics, 68 bands, k·p interpolation between the k-points): 17 s on 4 vCPUs (AMD EPYC).", "r²SCAN+rVV10 single point with independent-particle optics (7 atoms, 100 k-points, 1 k-point for the optics, 15 empty bands): 8 s on 4 vCPUs (AMD EPYC).", "Together these used 5.7 vCPU-minutes."]}}